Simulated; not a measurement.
{"material": "amorphous C₃₅Si₃₁H₁₈N₁₆ at 2.638 g/cm³", "nominal_atomic_percent": {"C": 35.0, "H": 18.0, "N": 16.0, "Si": 31.0}, "how_its_cells_were_made": "Learned potentials (NEPs) cooled 6 melts of about 114 atoms (starting temperature 3900 to 4000 K) at 8.6 to 35 K/ps, at the stated density. Of several coolings of each, the amorphous one of lowest energy was annealed by the learned potential PET-MAD. The amorphous ones were 6 from NEP89. VASP, in r²SCAN+rVV10 without spin, then relaxed each glass's atoms at 0 K. Springs hindered gas molecules from forming while it was hot. The density is an input. So fast a quench leaves far more dangling bonds than a real film has, and the composition may really crystallise or unmix.", "cell": "Number 6 of 6. One cell's values scatter about the glass's.", "atoms_in_the_cell": {"C": 39, "H": 20, "N": 18, "Si": 35}, "structure": {"method": "A learned potential's quench, last relaxed in r²SCAN+rVV10 by our DFT code.", "cubic_cell_side_angstrom": 10.276, "positions_angstrom": {"C": [[7.93, 2.29, 6.01], [6.76, 7.24, 6.61], [2.03, 6.99, 1.78], [4.0, 4.92, 6.87], [0.45, 9.79, 7.71], [3.19, 10.02, 2.05], [5.02, 9.05, 3.59], [9.1, 2.29, 1.59], [1.99, 10.21, 5.34], [0.97, 9.16, 5.36], [3.25, 3.91, 6.09], [4.65, 9.42, 2.02], [1.61, 3.04, 1.11], [2.97, 2.63, 6.43], [7.98, 5.77, 3.88], [0.29, 8.94, 6.65], [0.2, 7.68, 9.79], [3.02, 1.5, 9.3], [0.05, 7.26, 3.95], [0.91, 8.42, 4.19], [10.12, 2.9, 9.29], [9.69, 5.38, 1.38], [8.0, 6.63, 9.41], [0.11, 2.41, 5.34], [8.93, 5.15, 4.99], [0.28, 9.87, 1.8], [7.61, 3.36, 9.05], [2.69, 6.11, 9.04], [8.91, 3.03, 2.88], [4.63, 0.05, 4.63], [1.43, 5.96, 6.18], [8.74, 2.37, 8.95], [9.35, 1.81, 5.94], [0.79, 0.17, 0.43], [6.75, 5.98, 9.46], [5.59, 6.12, 8.73], [2.11, 4.79, 9.51], [3.96, 8.03, 6.6], [9.55, 7.85, 6.75]], "H": [[4.95, 5.17, 6.38], [8.49, 1.56, 9.62], [1.06, 0.4, 7.55], [1.98, 1.55, 8.92], [8.22, 2.48, 3.53], [7.29, 6.35, 6.95], [6.93, 5.7, 4.18], [7.6, 4.09, 8.23], [5.65, 3.69, 4.18], [8.8, 1.89, 7.99], [2.36, 10.09, 4.32], [9.53, 0.88, 6.48], [8.15, 2.24, 1.07], [6.28, 6.96, 5.67], [0.48, 2.96, 8.4], [8.35, 4.67, 5.77], [0.36, 0.39, 2.57], [7.56, 2.7, 5.07], [7.82, 3.95, 9.94], [7.87, 3.13, 6.7]], "N": [[2.54, 2.17, 3.72], [6.51, 4.37, 1.78], [8.37, 7.95, 1.87], [7.3, 9.97, 7.4], [5.72, 8.7, 9.3], [5.53, 1.89, 7.66], [4.78, 3.77, 9.88], [3.77, 4.38, 2.4], [4.82, 6.6, 1.15], [7.99, 8.84, 4.59], [7.29, 0.1, 2.37], [5.99, 0.54, 5.03], [3.11, 8.7, 10.02], [1.28, 4.61, 3.6], [8.47, 9.71, 10.04], [3.58, 6.35, 4.09], [6.18, 1.0, 10.13], [5.01, 1.91, 2.35]], "Si": [[0.51, 4.31, 0.11], [2.93, 3.26, 10.08], [8.65, 9.66, 1.52], [3.84, 1.48, 7.62], [2.3, 3.47, 2.66], [9.39, 7.05, 8.42], [5.98, 2.5, 9.23], [1.71, 8.8, 2.51], [3.74, 1.06, 3.23], [6.96, 9.89, 9.19], [3.59, 9.87, 6.24], [6.76, 9.77, 3.89], [10.12, 6.45, 5.61], [4.68, 8.26, 0.43], [6.62, 1.09, 6.55], [1.82, 1.79, 5.27], [8.17, 4.64, 2.35], [0.26, 1.94, 0.58], [9.98, 3.77, 4.21], [2.43, 5.18, 4.96], [5.29, 3.58, 2.74], [4.16, 5.05, 8.69], [5.87, 0.65, 1.53], [2.76, 6.52, 7.18], [8.56, 7.52, 3.54], [4.27, 7.74, 4.74], [0.66, 6.07, 2.61], [3.6, 6.13, 2.31], [5.75, 5.22, 0.5], [7.91, 8.61, 6.35], [5.44, 7.7, 7.82], [10.13, 9.48, 9.45], [9.08, 6.94, 0.61], [2.0, 7.36, 10.17], [2.63, 0.05, 0.24]]}}, "density": {"method": "It's an input.", "g_per_cm3": 2.64}, "pressure": {"method": "The static pressure at that density, in r²SCAN+rVV10 by our DFT code.", "known_error": "It was within 1.5 GPa of VASP's in 19 films. It depends on the quench, and isn't a prediction of a deposited film's stress.", "gpa": 0.9}, "thermal_conductivity": {"method": "Calculated by the harmonic theory of Allen and Feldman, in r²SCAN+rVV10 without spin, by our plane-wave PAW DFT code. That relaxed the cell's atoms again at its volume, to 0.003 eV/Å, and found its force constants by perturbation theory, at 500 eV and the k-point (¼, ¼, ¼). They were interpolated to 4×4×4 wavevectors. The long-ranged forces of the Born charges are left out in this cell, where the filled and empty levels at that k-point, which may be a defect's, lie within 0.5 eV, and the levels there are smeared by 0.05 eV. A mode's diffusivity sums its couplings to the others by the heat flux, and we gave that sum's delta function a Gaussian's standard deviation of 1.9 meV, which is four spacings of the lower half of the modes. The modes have Bose–Einstein statistics, and the structure is frozen at every temperature. Anharmonicity, the long free paths of sound waves, any electrons' heat and a film's interfaces are left out.", "known_error": "It failed its check, and can read far too low. For 17 films of silicon nitride, silicon and carbon at room temperature, it gave a median 0.7 of the measured value, and 0.4 to 1.0 for eight in ten. It told them apart no better than one constant does. Hydrogenated silicon came out at a third of the measured value, and a bulk diamond-like carbon at under a tenth. Three carbon films read 0.8 to 1.5 at room temperature, and 0.4 to 0.9 at 100 K.", "cautions": ["Some of these results are doubtful; see the notes after them."], "at_300_k_w_per_m_k": 1.18, "along_x_y_and_z_at_300_k_w_per_m_k": [1.19, 1.12, 1.25], "by_temperature_w_per_m_k": {"100 K": 0.452, "150 K": 0.731, "200 K": 0.936, "250 K": 1.08, "300 K": 1.18, "400 K": 1.32, "500 K": 1.39, "600 K": 1.43}, "notes_on_the_results": {"cautions": ["In this cell, halving or doubling the Gaussian changes the value at 100 K by 18%."]}}, "run_times": ["r²SCAN+rVV10 relaxation, perturbation theory and Allen–Feldman sums in our DFT code (112 atoms): 479 s on 16 vCPUs (AMD EPYC)."]}